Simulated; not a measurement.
{"formula": "C6H8CdCl2N2", "space_group": "P2_1/m", "property": "spin–orbit splittings at the band edges", "method": {"name": "r²SCAN with spin–orbit coupling", "program": "dft", "known_error": "In our tests on 11 semiconductors with no atom heavier than tellurium, r²SCAN's split-off energies were typically 5% under the measured ones (in Carrier and Wei, arXiv:cond-mat/0403409), while its gaps are usually too narrow, and its spin splittings have had only one test against measurement (Sakano et al., arXiv:1205.3005)."}, "notes": ["The bands, and so the gap, were made self-consistent with spin–orbit coupling, with no atom moved.", "The crystal has an inversion, which with time reversal keeps every level twofold, so no band's spins are split.", "Coordinates of k are in the reciprocal axes of the conventional cell.", "The remaining notes are on the crystal's structure and ground state.", "The gap in r²SCAN+rVV10 is typically 20 to 30% too narrow, by our tests."], "structure": {"cell": {"a": 6.062, "b": 7.517, "c": 9.954, "beta": 107.63}, "sites": [["N", "4f", 0.3421, 0.0587, 0.1892], ["H", "4f", 0.1741, 0.0848, 0.6068], ["H", "4f", 0.2546, 0.5779, 0.4105], ["H", "4f", 0.4015, 0.5655, 0.2211], ["H", "4f", 0.459, 0.1149, 0.1467], ["Cd", "2a", 0, 0, 0], ["C", "4f", 0.2119, 0.1576, 0.5224], ["C", "4f", 0.2573, 0.0663, 0.4125], ["C", "4f", 0.3074, 0.1568, 0.3034], ["Cl", "2e", 0.1135, 0.25, 0.8499], ["Cl", "2e", 0.7607, 0.25, 0.0827]], "relaxed_in": "r²SCAN+rVV10", "starting_structure": "a measured one from the Crystallography Open Database"}, "values": {"r²SCAN_gap_without_the_coupling_eV": 3.49, "r²SCAN_gap_with_the_coupling_eV": 3.49, "valence_top_at": "zone-boundary point k = (0, 0, 0.5)", "conduction_bottom_at": "Γ", "valence_spin_splitting_meV": 0, "valence_spin_splitting_coefficient_α_eV_Å": 0, "conduction_spin_splitting_meV": 0, "conduction_spin_splitting_coefficient_α_eV_Å": 0}, "ground_state": {"method": "r²SCAN+rVV10", "program": "dft", "energy_above_hull_meV_per_atom": 137, "magnetic_order": "none"}, "notes_on_the_results": {"notes": ["Without the coupling, neither edge is a threefold level that lies clear of the other bands, so no split-off energy is given."]}, "run_times": {"this_property": ["r²SCAN single point (38 atoms, 24 k-points): 37 s on 4 vCPUs (Intel Xeon).", "r²SCAN single point (38 atoms, 90 k-points): 11 s on 16 vCPUs (AMD EPYC).", "r²SCAN single point with band energies, 4 runs (38 atoms, 24 k-points): from 7 s (bands at 10 k-points) to 18 s (bands at 85 k-points) on 16 vCPUs (AMD EPYC), summing to 44 s.", "r²SCAN+SOC single point with band energies (38 atoms, 24 k-points, with a search for the band edges over many further k-points): 20 s on 16 vCPUs (AMD EPYC).", "Together these used 22 vCPU-minutes."]}}